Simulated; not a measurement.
{"film": "amorphous Ga₂O₃", "defect": "none", "method": "Plane-wave PAW DFT in VASP 6.6.1, with the potentials In_d, Ga_d_GW, Zn, O and H, at 450 eV, in a periodic amorphous cell of about 72 metal atoms, made self-consistent at the one k-point (¼, ¼, ¼). Each run begins with a rough one in PBEsol, which in a charged cell gives a BRMIX warning, as it starts from neutral atoms. Every run is a single point at a structure that r²SCAN relaxed in our DFT code, in a cell that a learned potential had quenched. The O K edge is the absorption of X-rays by one O's 1s electron, in the dipole approximation, as the mean of three polarisations. The cell is made self-consistent, without spin, with a whole 1s electron or half of one taken from that O and from the cell, in the meta-GGA r²SCAN or LAK. With that density held, the empty levels are found at four special k-points. A line's energy is its level, plus the cost in total energy of the whole hole in the same functional, plus one constant for each method, which puts crystalline ZnO's highest peak at 537.6 eV, the median of seven published spectra, which span 1.1 eV. Lines are Gaussians, 1 eV wide at half height, and there are no vibrations or excitations of a second electron. Everything is for 528 to 548 eV. The edge is where the cross-section first reaches 0.25 Mb, the mean energy is weighted by it, and a peak is a maximum that stands out by 3% of the highest. An initial-state shift is the depth of r²SCAN's 1s level with no hole, less the mean in the perfect cell. The O were drawn at random. In, Ga and Zn count as bonded to O within 2.65, 2.35 and 2.5 Å, and to H within 2.45, 2.2 and 2.25, and H to O within 1.3.", "film's_making": "The film is modelled by 8 cubic, periodic and stoichiometric cells of 180 atoms, with no surface and no hydrogen of their own. A learned potential cooled each from a melt, at 10 K/ps from 1,900 to 700 K, at no pressure. r²SCAN relaxed the cells to zero pressure, though a cube keeps a shear stress of about 1 GPa, and aged them: it put a vacancy (neutral, and +2) or a proton at each O, or a hydride beside each metal atom, relaxed, undid that and relaxed again, and kept any form that was over 0.04 eV lower with no O–O or metal–metal bond. A wider search can still find lower ones. A sputtered or ALD film isn't made so, and its structure may differ.", "known_errors": "At three sites in r²SCAN with a whole hole, a 3×3×3 mesh in place of the four k-points changed the cross-section by 1% on average, and moved the edge and peaks by at most 0.1 eV, though a faint peak can come or go. No larger cell was tried, and no second code has repeated a spectrum.", "lab_check": "Six measured peaks of crystalline β-Ga₂O₃, In₂O₃ and Mg(OH)₂ were compared with our nearest ones. On the scale that we had fixed beforehand, from the highest peaks of ZnO and MgO, r²SCAN's with a whole hole were 1.0 eV off on average, or 30% of the peaks' spacing, which misses our bar of 15%. That matched different peaks of MgO, so after seeing the spectra we set the scale here on ZnO alone. On it the miss is 0.5 eV (15%) with a whole hole in either functional, which is no fresh test. Half a hole does as well on the oxides, but gives no separate first peak in the hydroxide. The heights weren't checked, and we found no measured spectrum of a film like these or of a defect.", "series": "O K edges: perfect cells of amorphous Ga₂O₃", "cell": {"name": "cell 1", "atoms": "Ga72 O108", "side_Å": 12.95, "film's_density_g/cm³": 5.26}, "atoms": [{"O": "atom 95", "neighbours_(and_how_many_O_each_metal_has)": "Ga at 1.86 Å (5 O), Ga at 1.90 Å (5 O), Ga at 1.91 Å (4 O)", "initial-state_shift_in_r²SCAN_eV": -0.07, "cross-section_in_Mb_at_every_0.5_eV_from_528_eV": {"r²SCAN, whole hole": "0.00 0.00 0.00 0.00 0.00 0.00 0.00 0.00 0.02 0.10 0.30 0.68 1.21 1.46 1.17 0.69 0.47 0.49 0.51 0.66 0.83 0.77 0.65 0.65 0.68 0.69 0.70 0.73 0.74 0.75 0.74 0.62 0.50 0.39 0.32 0.30 0.30 0.31 0.33 0.35 0.38"}, "peaks_in_eV_(and_Mb)": {"r²SCAN, whole hole": "534.4 (1.46), 538.1 (0.84), 542.7 (0.76)", "r²SCAN, half a hole": "534.8 (1.38), 537.9 (0.87), 542.6 (1.06)", "LAK, whole hole": "534.4 (1.41), 538.1 (0.77), 542.7 (0.75)"}, "edge_eV": {"r²SCAN, whole hole": 532.91, "r²SCAN, half a hole": 533.02, "LAK, whole hole": 532.87}, "mean_energy_eV": {"r²SCAN, whole hole": 539.23, "r²SCAN, half a hole": 539.7, "LAK, whole hole": 539.23}}, {"O": "atom 79", "neighbours_(and_how_many_O_each_metal_has)": "Ga at 1.88 Å (5 O), Ga at 1.91 Å (5 O), Ga at 1.99 Å (5 O)", "initial-state_shift_in_r²SCAN_eV": -0.8, "cross-section_in_Mb_at_every_0.5_eV_from_528_eV": {"r²SCAN, whole hole": "0.00 0.00 0.00 0.00 0.00 0.00 0.01 0.03 0.10 0.23 0.44 0.72 1.00 1.00 0.73 0.56 0.62 0.75 0.76 0.70 0.67 0.70 0.76 0.88 1.02 1.02 0.93 0.82 0.72 0.61 0.47 0.37 0.33 0.28 0.26 0.27 0.32 0.38 0.39 0.38 0.37"}, "peaks_in_eV_(and_Mb)": {"r²SCAN, whole hole": "534.2 (1.05), 536.7 (0.77), 540.2 (1.04)", "r²SCAN, half a hole": "534.3 (0.96), 537.1 (0.79), 541.0 (1.19)", "LAK, whole hole": "534.1 (0.98), 536.6 (0.72), 540.1 (0.99), 546.8 (0.39)"}, "edge_eV": {"r²SCAN, whole hole": 532.56, "r²SCAN, half a hole": 532.61, "LAK, whole hole": 532.5}, "mean_energy_eV": {"r²SCAN, whole hole": 539.19, "r²SCAN, half a hole": 539.67, "LAK, whole hole": 539.2}}, {"O": "atom 130", "neighbours_(and_how_many_O_each_metal_has)": "Ga at 1.82 Å (4 O), Ga at 1.84 Å (5 O), Ga at 1.85 Å (4 O)", "initial-state_shift_in_r²SCAN_eV": 0.29, "cross-section_in_Mb_at_every_0.5_eV_from_528_eV": {"r²SCAN, whole hole": "0.00 0.00 0.00 0.00 0.00 0.00 0.00 0.00 0.00 0.01 0.07 0.20 0.44 0.67 0.80 0.88 0.93 1.02 1.17 1.31 1.28 1.08 0.96 0.95 0.94 0.88 0.70 0.52 0.39 0.34 0.32 0.32 0.31 0.33 0.36 0.33 0.29 0.29 0.31 0.31 0.29"}, "peaks_in_eV_(and_Mb)": {"r²SCAN, whole hole": "537.7 (1.32), 545.0 (0.36)", "r²SCAN, half a hole": "538.1 (1.47), 540.3 (1.28), 544.6 (0.47)", "LAK, whole hole": "537.5 (1.26), 545.1 (0.34)"}, "edge_eV": {"r²SCAN, whole hole": 533.62, "r²SCAN, half a hole": 533.73, "LAK, whole hole": 533.58}, "mean_energy_eV": {"r²SCAN, whole hole": 539.24, "r²SCAN, half a hole": 539.87, "LAK, whole hole": 539.24}}, {"O": "atom 160", "neighbours_(and_how_many_O_each_metal_has)": "Ga at 1.84 Å (4 O), Ga at 1.95 Å (5 O), Ga at 1.99 Å (6 O)", "initial-state_shift_in_r²SCAN_eV": -0.27, "cross-section_in_Mb_at_every_0.5_eV_from_528_eV": {"r²SCAN, whole hole": "0.00 0.00 0.00 0.00 0.00 0.00 0.00 0.01 0.04 0.13 0.30 0.59 1.00 1.15 1.01 0.83 0.71 0.75 0.75 0.81 0.84 0.87 0.98 1.02 0.90 0.74 0.68 0.65 0.54 0.45 0.39 0.35 0.32 0.28 0.25 0.23 0.23 0.26 0.31 0.34 0.35"}, "peaks_in_eV_(and_Mb)": {"r²SCAN, whole hole": "534.4 (1.16), 539.4 (1.03)", "r²SCAN, half a hole": "534.5 (0.97), 539.5 (1.28)", "LAK, whole hole": "534.3 (1.07), 539.4 (0.99)"}, "edge_eV": {"r²SCAN, whole hole": 532.88, "r²SCAN, half a hole": 532.96, "LAK, whole hole": 532.83}, "mean_energy_eV": {"r²SCAN, whole hole": 538.86, "r²SCAN, half a hole": 539.36, "LAK, whole hole": 538.89}}, {"O": "atom 123", "neighbours_(and_how_many_O_each_metal_has)": "Ga at 1.86 Å (4 O), Ga at 1.89 Å (5 O), Ga at 1.94 Å (5 O)", "initial-state_shift_in_r²SCAN_eV": 0.36, "cross-section_in_Mb_at_every_0.5_eV_from_528_eV": {"r²SCAN, whole hole": "0.00 0.00 0.00 0.00 0.00 0.00 0.00 0.00 0.01 0.05 0.19 0.44 0.77 1.13 1.37 1.22 0.98 1.06 1.15 1.07 0.97 0.88 0.70 0.53 0.44 0.42 0.44 0.46 0.48 0.45 0.38 0.33 0.30 0.31 0.34 0.34 0.33 0.33 0.31 0.31 0.34"}, "peaks_in_eV_(and_Mb)": {"r²SCAN, whole hole": "535.1 (1.38), 537.0 (1.15), 542.1 (0.48)", "r²SCAN, half a hole": "535.5 (1.27), 538.2 (1.34), 544.8 (0.43)", "LAK, whole hole": "535.0 (1.31), 536.7 (1.13), 542.2 (0.45)"}, "edge_eV": {"r²SCAN, whole hole": 533.14, "r²SCAN, half a hole": 533.33, "LAK, whole hole": 533.09}, "mean_energy_eV": {"r²SCAN, whole hole": 538.72, "r²SCAN, half a hole": 539.26, "LAK, whole hole": 538.66}}, {"O": "atom 175", "neighbours_(and_how_many_O_each_metal_has)": "Ga at 1.84 Å (4 O), Ga at 1.86 Å (4 O), Ga at 1.91 Å (5 O)", "initial-state_shift_in_r²SCAN_eV": -0.21, "cross-section_in_Mb_at_every_0.5_eV_from_528_eV": {"r²SCAN, whole hole": "0.00 0.00 0.00 0.00 0.00 0.00 0.00 0.01 0.05 0.13 0.26 0.45 0.60 0.71 0.88 0.98 0.95 0.87 0.86 0.93 1.02 1.09 1.16 1.15 1.02 0.83 0.67 0.57 0.52 0.42 0.30 0.23 0.21 0.22 0.25 0.27 0.25 0.25 0.26 0.25 0.25"}, "peaks_in_eV_(and_Mb)": {"r²SCAN, whole hole": "535.5 (0.98), 539.2 (1.16)", "r²SCAN, half a hole": "539.6 (1.45)", "LAK, whole hole": "535.7 (0.98), 539.3 (1.09)"}, "edge_eV": {"r²SCAN, whole hole": 532.96, "r²SCAN, half a hole": 533.03, "LAK, whole hole": 532.93}, "mean_energy_eV": {"r²SCAN, whole hole": 538.85, "r²SCAN, half a hole": 539.46, "LAK, whole hole": 538.84}}, {"O": "atom 179", "neighbours_(and_how_many_O_each_metal_has)": "Ga at 1.84 Å (4 O), Ga at 1.90 Å (5 O), Ga at 1.91 Å (5 O)", "initial-state_shift_in_r²SCAN_eV": 0.19, "cross-section_in_Mb_at_every_0.5_eV_from_528_eV": {"r²SCAN, whole hole": "0.00 0.00 0.00 0.00 0.00 0.00 0.00 0.00 0.02 0.08 0.23 0.45 0.61 0.79 1.09 1.15 1.01 0.91 0.91 1.05 1.12 1.07 0.88 0.69 0.61 0.62 0.66 0.64 0.56 0.51 0.44 0.34 0.30 0.32 0.36 0.37 0.33 0.28 0.26 0.27 0.29"}, "peaks_in_eV_(and_Mb)": {"r²SCAN, whole hole": "535.3 (1.17), 538.1 (1.12), 541.1 (0.66), 545.3 (0.37)", "r²SCAN, half a hole": "535.9 (1.14), 538.5 (1.37), 541.0 (0.89)", "LAK, whole hole": "535.3 (1.15), 538.1 (1.08), 541.1 (0.64), 545.3 (0.37)"}, "edge_eV": {"r²SCAN, whole hole": 533.04, "r²SCAN, half a hole": 533.15, "LAK, whole hole": 533.01}, "mean_energy_eV": {"r²SCAN, whole hole": 538.98, "r²SCAN, half a hole": 539.55, "LAK, whole hole": 538.99}}, {"O": "atom 88", "neighbours_(and_how_many_O_each_metal_has)": "Ga at 1.84 Å (5 O), Ga at 1.93 Å (6 O), Ga at 2.12 Å (5 O), Ga at 2.15 Å (5 O)", "initial-state_shift_in_r²SCAN_eV": -0.14, "cross-section_in_Mb_at_every_0.5_eV_from_528_eV": {"r²SCAN, whole hole": "0.00 0.00 0.00 0.00 0.00 0.00 0.00 0.01 0.03 0.10 0.24 0.48 0.83 1.18 1.20 1.01 0.99 0.96 0.80 0.70 0.69 0.84 0.87 0.76 0.75 0.82 0.73 0.60 0.56 0.59 0.61 0.54 0.44 0.35 0.28 0.25 0.24 0.23 0.24 0.26 0.27"}, "peaks_in_eV_(and_Mb)": {"r²SCAN, whole hole": "534.7 (1.24), 538.8 (0.89), 540.5 (0.82), 542.8 (0.61)", "r²SCAN, half a hole": "536.2 (1.14), 538.8 (0.96), 540.4 (1.14)", "LAK, whole hole": "534.8 (1.19), 538.8 (0.84), 540.5 (0.80), 542.9 (0.57)"}, "edge_eV": {"r²SCAN, whole hole": 533.03, "r²SCAN, half a hole": 533.07, "LAK, whole hole": 532.99}, "mean_energy_eV": {"r²SCAN, whole hole": 538.91, "r²SCAN, half a hole": 539.46, "LAK, whole hole": 538.92}}], "mean_spectrum_of_those_atoms": {"cross-section_in_Mb_at_every_0.5_eV_from_528_eV": {"r²SCAN, whole hole": "0.00 0.00 0.00 0.00 0.00 0.00 0.00 0.01 0.04 0.10 0.25 0.50 0.81 1.01 1.03 0.91 0.83 0.85 0.86 0.90 0.93 0.91 0.87 0.83 0.80 0.75 0.69 0.62 0.56 0.52 0.46 0.39 0.34 0.31 0.30 0.30 0.29 0.29 0.30 0.31 0.32", "r²SCAN, half a hole": "0.00 0.00 0.00 0.00 0.00 0.00 0.01 0.02 0.06 0.12 0.23 0.39 0.60 0.78 0.88 0.90 0.88 0.86 0.88 0.96 1.04 1.07 1.06 1.04 1.03 1.00 0.94 0.86 0.81 0.74 0.63 0.53 0.46 0.42 0.39 0.37 0.36 0.36 0.36 0.37 0.37", "LAK, whole hole": "0.00 0.00 0.00 0.00 0.00 0.00 0.00 0.01 0.04 0.12 0.27 0.51 0.79 0.96 0.98 0.90 0.85 0.85 0.84 0.85 0.87 0.86 0.82 0.79 0.77 0.72 0.66 0.60 0.55 0.51 0.45 0.39 0.34 0.31 0.30 0.29 0.29 0.29 0.30 0.30 0.31"}, "peaks_in_eV_(and_Mb)": {"r²SCAN, whole hole": "534.8 (1.04), 538.0 (0.93)", "r²SCAN, half a hole": "535.3 (0.90), 538.5 (1.07)", "LAK, whole hole": "534.8 (0.99)"}, "edge_eV": {"r²SCAN, whole hole": 532.99, "r²SCAN, half a hole": 533.08, "LAK, whole hole": 532.95}, "mean_energy_eV": {"r²SCAN, whole hole": 539.0, "r²SCAN, half a hole": 539.54, "LAK, whole hole": 539.0}}, "run_times": ["r²SCAN ground state, with core levels and field gradients, in VASP (180 atoms): 492 s on 16 vCPUs (AMD EPYC).", "r²SCAN single point with a core hole, and its absorption at that density, in VASP, 8 runs (180 atoms): 1,780 to 2,908 s each on 16 vCPUs (AMD EPYC, Intel Xeon).", "r²SCAN single point with half a core hole, and its absorption at that density, in VASP, 8 runs (180 atoms): 1,373 to 2,979 s each on 16 vCPUs (AMD EPYC, Intel Xeon).", "LAK single point with a core hole, and its absorption at that density, in VASP, 8 runs (180 atoms): 1,562 to 2,300 s each on 16 vCPUs (AMD EPYC, Intel Xeon).", "LAK ground state, with core levels and field gradients, in VASP (180 atoms): 582 s on 16 vCPUs (Intel Xeon)."]}